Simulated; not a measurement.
{"formula": "Y2MgSe4", "space_group": "Fd-3m", "property": "surface energy and band edges", "of": {"face": "(1 1 0)", "terminations": ["YMgSe2, with YSe2 at 2.05 Å beneath it as cut", "YSe2, with YMgSe2 at 2.05 Å beneath it as cut"]}, "method": {"name": "r²SCAN+rVV10 on a slab", "program": "dft"}, "notes": ["The cut breaks 8.4 Y–Se (2.85 Å) and 2.1 Mg–Se (2.59 Å) bonds per nm², for the two new faces together.", "The slab's two sides differ, so its energy and stress are their means, and any pair of numbers is in the order of the terminations.", "The slab is bare and stoichiometric. A learned potential (PET-OMat) chose its cut.", "The remaining notes are on the crystal's structure and ground state.", "The gap in r²SCAN+rVV10 is typically 20 to 30% too narrow, by our tests."], "caution": "Some of these results are doubtful; see the notes after them.", "structure": {"origin_choice": 2, "cell": {"a": 11.588}, "sites": [["Y", "16c", 0, 0, 0], ["Mg", "8b", 0.375, 0.375, 0.375], ["Se", "32e", 0.2459, 0.2459, 0.2459]], "relaxed_in": "r²SCAN+rVV10", "starting_structure": "a calculated one from the Materials Project", "slab": {"atoms": 70, "thickness_A": 20.5, "surface_cell": {"a": 8.19, "b": 11.59, "gamma": 90.0}}}, "values": {"mean_surface_energy_J_per_m2": null, "ionisation_energy_eV": null, "electron_affinity_eV": null}, "ground_state": {"method": "r²SCAN+rVV10", "program": "dft", "energy_above_hull_meV_per_atom": 7, "magnetic_order": "none"}, "notes_on_the_results": {"notes": ["As cut, the slab has an electric field inside, from a polar cut or from charge that passes between its sides, and it wasn't relaxed. Another termination of this face needn't have one. Such a field tilts a slab's levels, and makes its energy depend on its thickness. So its figures are unreliable, and none is given as a value."], "on_the_method": {"known_error": "None applies, since it gives no value."}}, "run_times": {"this_property": ["The learned potential PET-OMat, first guess at the structure, which DFT may not use (14 atoms): 9 s on 4 vCPUs (AMD EPYC).", "The learned potential PET-OMat, screening and relaxations of candidate slabs, 3 runs (at most 128 atoms): from 56 s (1 face) to 5.3 min (8 faces) on 16 vCPUs, summing to 7.5 min.", "r²SCAN+rVV10 single point, 15 runs: from 22 s (56 atoms, 2 k-points, cell with vacuum) to 9.0 min (84 atoms, 28 k-points, cell with vacuum) on 16 vCPUs, summing to 26 min.", "r²SCAN+rVV10 single point, 3 runs: from 13 s (14 atoms, 36 k-points) to 38 s (28 atoms, 30 k-points) on 4 vCPUs (AMD EPYC), summing to 84 s.", "r²SCAN+rVV10 relaxation in a fixed cell, 6 runs (cell with vacuum): from 46 s (42 atoms, 4 k-points, 6 steps) to 2.2 min (84 atoms, 4 k-points, 8 steps) on 16 vCPUs (AMD EPYC), summing to 8.7 min.", "r²SCAN+rVV10 single point with band energies, 3 runs (6 k-points, cell with vacuum): from 2.8 min (70 atoms, bands at 14 k-points) to 5.2 min (84 atoms, bands at 14 k-points) on 16 vCPUs, summing to 13 min.", "r²SCAN+rVV10 single point with band energies, 2 runs (14 atoms, bands at 1 k-point): 8 s (16 k-points) and 9 s (3×3×3 k-mesh) on 4 vCPUs (AMD EPYC).", "HSE06 single point (14 atoms, 3×3×3 k-mesh): 15 s on 16 vCPUs (AMD EPYC).", "HSE06 single point, 3 runs (cell with vacuum): from 26 min (56 atoms, 2 k-points) to 45 min (42 atoms, 4 k-points) on 16 vCPUs (AMD EPYC), summing to 1.7 h.", "Together these used 42 vCPU-hours.", "These runs were for 4 cuts of its faces together."]}}